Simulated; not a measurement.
{"fragment": "SiH3CH3", "formula": "SiCH6", "covered_by": "C*, 15 in the cell, or 11.1 a nm²", "face": "Mo₃Si(110)", "about": "Part of a network of reactions for the thermal atomic layer deposition of Mo3Si on itself. The slab was cut from the crystal at rev-vdW-DF2's lattice (a = 4.891 Å), and is 6.7 Å thick, with its lowest 44% of atoms held and Si outermost. In rev-vdW-DF2 it had the lowest surface energy of 15 endings of 5 low-index faces that aren't polar, each in its smallest cell, at chemical potentials midway between those of the film's equilibria with its two neighbouring solids. In rev-vdW-DF2's tests of this slab with Cl, CO and an adatom, a finer k-mesh than the energies' moved an energy of adsorption by up to 0.008 eV (0.5%), a wider cell (where the site was the same) by 0.005 eV (0.3%), and more held layers by 0.05 eV (3.1%), where the percentages are of those energies' mean size.", "method": "Plane-wave PAW DFT in our DFT code. rev-vdW-DF2 made the structures and vibrations, from starts that learned potentials proposed, and r²SCAN+rVV10, optB88-vdW and RPBE are single points on those structures. optB88-vdW is close kin to rev-vdW-DF2, so their agreement shows little. RPBE has no dispersion, so it binds large fragments too weakly, to the slab and to each other. A star marks what is adsorbed. Energies are electronic, with no zero-point energy unless they say so. PET-MAD ran with D3 dispersion. The slab is Mo48Si24, with its lowest 32 atoms held, in a cell of 1.35 nm² by 25 Å, with a dipole correction. Its k-mesh is 2×2 shifted for structures and 3×3 shifted for energies, which are extrapolated from a Gaussian smearing of 0.2 eV. Each energy had a search for lower electronic states. rev-vdW-DF2's also tested for a magnet, and the other methods have spin only where it found one. In a bond or a structure the slab's atoms are marked (s) and the layer's (l), and z is from the slab's highest atom under the layer alone. Atoms count as bonded within 1.22 times the sum of their covalent radii plus 0.1 Å, and hollows of different stacking aren't told apart. Wavenumbers are with the slab held still, so by the reduced mass the stretch of a bond to one of its atoms is too low, by up to about half where that atom is much the lighter. The layer is held still too, so the stretch of a heavy atom's bond to one of its light atoms can be several times too low. The layer's copies are spectators, and whatever the equation names is added to them. Every structure has that same count, which stay whole on the slab but are arranged anew, and its energy is taken against the layer alone, as its own search arranged it, which needn't be the lowest way. What is added can squeeze the spectators into the rest of a small cell, which can cost more than on a wide face at this coverage. Only a metal atom that is added, bare or in a complex, may bond to spectators, and not if one of its ligands is their like. Any other bond to one counts as another species, and so as another step. Whether such a layer would form, or last at a process's temperature, isn't tested here.", "the_layer_alone_in_rev-vdW-DF2": {"copies_by_their_bonds": {"C to 2 Mo and 2 Si": 6, "C to 5 Mo and 1 Si": 3, "C to 4 Mo and 1 Si": 3, "C to 3 Mo and 1 Si": 2, "C to 2 Mo and 1 Si": 1}, "copies_under_a_slab_atom": 7, "it_rebuilds_the_face": "It moves atoms of the slab by up to about 1.6 Å."}, "known_errors": ["Against 9 binding energies of H, O and small molecules on Ru, Rh and Ir, derived from measurements, the mean absolute error was 0.33 eV (29% of the mean size) in rev-vdW-DF2, 0.49 (43%) in r²SCAN+rVV10, 0.33 (29%) in optB88-vdW and 0.29 (25%) in RPBE. In rev-vdW-DF2, all of them were too strong. RPBE's error is mostly that of NH₃ and two alkanes, which it binds too weakly or not at all. In rev-vdW-DF2, 7 differences between them of over 0.2 eV (0.61 on average) were 25% off, and 100% had the right sign. So rev-vdW-DF2 missed our pass mark (0.2 eV and 25%, with differences under 50% off and 85% right in sign). Trends between faces are barely tested. No measured case had a halogen, a precursor or a large ligand, or was on Mo or a compound.", "That check is of clean faces. Among spectators only two values were checked, water's binding among O on Ru and CO's barrier to burning among O on Rh (with 0.44 of a layer, against the measured 0.5), and the mean absolute error was 0.18 eV (20% of the mean size) in rev-vdW-DF2, 0.33 (37%) in r²SCAN+rVV10, 0.18 (21%) in optB88-vdW and 0.27 (30%) in RPBE. These are too few for a pass.", "A lower arrangement may exist. A fragment that is no step's reactant has seldom had such a start.", "Of 161 random states and tops on covered faces, a search twice as long from another seed found one lower by over 0.1 eV for 29 (18%), by 1.12 eV at most, and only a higher one for 25. It found one for 1 of the 2 that had none.", "In 14 random cases with no spin in the narrower cells, VASP's r²SCAN+rVV10 gave the saddles' heights over their two ends within 0.008 eV of this program's on average (1.0% of their mean size), and 0.04 eV at worst."], "search": "The learned potential PET-MAD relaxed 112 starts, and then 144 changes to the lowest. The starts brought the free molecule down onto the layer or into a hole in it, or took its poses from the clean face, so a lower form may lie behind a barrier. Some were set aside, as two spectators came within bonding distance (45 starts); it broke up (7 starts); one of the slab's atoms left its site (2 starts); it bonded to a spectator (2 starts). Another learned potential relaxed the lowest again. DFT relaxed 5 of the proposed structures.", "reaction": "SiH3CH3(g) → SiH3CH3*", "its_energy_eV": {"covered": {"rev-vdW-DF2": -0.4, "r²SCAN+rVV10": -0.45, "optB88-vdW": -0.47, "RPBE": 0.15, "range": "0.62 eV, 169% of their mean size (0.07 eV without RPBE)", "signs": "differ, but only by RPBE's"}, "clean": {"rev-vdW-DF2": -1.43, "r²SCAN+rVV10": -1.54, "optB88-vdW": -1.3, "RPBE": -0.75}}, "rise_from_the_clean_face_eV": {"rev-vdW-DF2": 1.02, "r²SCAN+rVV10": 1.1, "optB88-vdW": 0.83, "RPBE": 0.9, "range": "0.27 eV, 28% of their mean size (0.27 eV without RPBE)", "signs": "agree"}, "entrance": {"about": "A rough estimate of what it costs to get through the layer. PET-MAD pressed the molecule through the layer onto the slab and lifted it off in several ways, and DFT relaxed only the highest point of the lowest one or two, with the height of its centre held and springs that keep its bonds from stretching far, which can raise it. A point whose layer then moved by over 0.8 Å is passed over, so the easiest way in may be lower. It lay 2.0 Å from the slab. That is no saddle, it includes any rearranging of the layer, and the factor has no entropy.", "above_the_free_molecule_eV": {"rev-vdW-DF2": 0.24, "r²SCAN+rVV10": -0.04, "optB88-vdW": 0.13, "RPBE": 0.77, "range": "0.81 eV, 275% of their mean size (0.28 eV without RPBE)", "signs": "differ"}, "°C": [200, 300, 400], "log10_Boltzmann_factor": {"rev-vdW-DF2": [-2.6, -2.1, -1.8], "r²SCAN+rVV10": [0.0, 0.0, 0.0], "optB88-vdW": [-1.4, -1.1, -1.0], "RPBE": [-8.2, -6.7, -5.7], "range": [8.2, 6.7, 5.7], "range_without_RPBE": [2.6, 2.1, 1.8]}}, "in_rev-vdW-DF2": {"bonded": "no bond to the slab", "bonded_on_the_clean_face": "Si to 2 Mo and 2 Si; H to 1 Mo (×2)", "bonds_to_the_slab_Å": "none, and the nearest contact is 2.01 Å", "own_bonds_Å": {"C1–H2": 1.1, "C1–H3": 1.1, "C1–H4": 1.1, "C1–Si5": 1.87, "Si5–H6": 1.49, "Si5–H7": 1.53, "Si5–H8": 1.49}, "bader_charge_e": 0.02, "bader_charges_e": {"C1": -0.73, "H2": 0.03, "H3": 0.02, "H4": 0.01, "Si5": 2.64, "H6": -0.65, "H7": -0.65, "H8": -0.65}, "work_function_eV": {"the_layer_alone": 4.82, "with_it": 4.45}, "wavenumbers_cm-1": "38 49 72 84 123 155 252 495 502 686 824 851 869 897 917 1242 1395 1399 1883 2164 2192 2933 3005 3025", "to_the_nearest_spectators_Å": ["H7–C(l) 2.93", "H4–C(l) 3.61", "H4–C(l) 3.92"], "structure_Å": "C1 0.00 0.00 2.19; H2 0.90 0.61 2.37; H3 -0.78 0.30 2.91; H4 -0.37 0.23 1.18; Si5 0.38 -1.82 2.36; H6 0.95 -2.17 3.69; H7 1.47 -2.16 1.33; H8 -0.78 -2.70 2.03; C(l) 3.42 -2.80 -0.76; C(l) -2.39 0.57 -1.79; C(l) 1.35 3.38 -0.40"}, "notes": ["SiH3CH3* is bound differently on the clean face (Si to 2 Mo and 2 Si; H to 1 Mo (×2)), so the two faces' values are of unlike states."], "doubts": ["Some of these results are doubtful; see the notes after them."], "notes_on_the_results": {"doubts": ["SiH3CH3*, with the layer, moves an atom of the slab by about 1.48 Å, so it doesn't simply lie on the face as that was cut.", "In rev-vdW-DF2 1 of 5 starts of SiH3CH3* didn't stay as they were. The lowest of those became SiHCH3* + 2 H*, 0.12 eV above the given state, which may be short-lived.", "On PET-MAD 19 of 112 starts of SiH3CH3* broke up, so it may split where it reaches the slab, as most of those starts put it in a ready hole in the layer. Its state is only the lowest that stayed whole."]}, "run_times": ["a search for a fragment's layers with the learned potential PET-MAD (92 atoms): 2,992 s on 16 vCPUs (AMD EPYC).", "anneals by molecular dynamics, and relaxations with a learned potential, and not DFT (87 atoms): 135 s on one shared H100.", "relaxations with a learned potential, and not DFT, 2 runs (87 to 95 atoms): 1 to 2 s each on one shared H100.", "rev-vdW-DF2 relaxation of a slab in our DFT code, 10 runs (87 to 95 atoms): 65 to 1,080 s each on 16 vCPUs (AMD EPYC, Intel Xeon).", "rev-vdW-DF2 single point on a slab in our DFT code, with a search for lower electronic states, 7 runs (87 to 95 atoms): 29 to 805 s each on 16 vCPUs (AMD EPYC, Intel Xeon).", "a search for a fragment's poses with the learned potential PET-MAD (80 atoms): 609 s on 16 vCPUs (AMD EPYC).", "a search for a fragment's poses among spectators with the learned potential PET-MAD (95 atoms): 2,404 s on 16 vCPUs (Intel Xeon).", "r²SCAN+rVV10 single point on a slab in our DFT code, with a search for lower electronic states, 4 runs (87 to 95 atoms): 159 to 303 s each on 16 vCPUs (AMD EPYC, Intel Xeon).", "optB88-vdW single point on a slab in our DFT code, with a search for lower electronic states, 4 runs (87 to 95 atoms): 59 to 181 s each on 16 vCPUs (AMD EPYC, Intel Xeon).", "RPBE single point on a slab in our DFT code, with a search for lower electronic states, 4 runs (87 to 95 atoms): 42 to 144 s each on 16 vCPUs (AMD EPYC, Intel Xeon).", "rev-vdW-DF2 force constants of an adsorbate by finite differences in our DFT code, 2 runs (95 atoms): 572 to 999 s each on 16 vCPUs (AMD EPYC, Intel Xeon).", "rev-vdW-DF2 relaxation with a molecule's height held in our DFT code, with the learned potential PET-MAD choosing the steps (95 atoms): 277 s on 16 vCPUs (AMD EPYC)."]}